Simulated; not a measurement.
{"material": "amorphous MgAl₂O₄", "defect": "Os in place of Mg", "method": "These results are calculated by density functional theory, in the hybrid HSE06 unless a key names another functional. The film is modelled by 6 periodic cells, with no surface, which were chosen from 8 for a low energy and a wide gap. First the learned potential PET-MAD-S 1.6 quenched them from the melt at about 60 K/ps, with springs to keep hot anions from pairing. r²SCAN then aged each by keeping whichever of over 100 local disturbances lowered it, and r²SCAN+rVV10 relaxed it to zero stress. Plain r²SCAN then relaxed its atoms once more. Each site is a random Mg atom of a cell. The film only relaxes about the defect, and isn't melted or annealed with it, so an impurity that was there during growth may be bonded otherwise. Our plane-wave PAW DFT code relaxed each charge at fixed volume and spin, first in r²SCAN (500 eV) from distorted starts and from the neighbouring charges' structures, and then in HSE06 (450 eV) from the best of those, at the k-point (¼, ¼, ¼), with Γ too for the band edges. Spin–orbit coupling and zero-point motion are left out. Charged cells have Kumagai and Oba's correction, and vertical levels that of Gake et al., both in our own code, with the film's dielectric constants from perturbation theory in r²SCAN, at Γ in one to three of its cells.", "known_error": "In our tests, mostly on vacancies, H and main-group guests in oxides and nitrides, a site's thermodynamic level in HSE06 moved by 0.05 eV in VASP at the same structures (root mean square), by 0.2 in a cell four times as large, and by 0.2 with 60% more starts, which moved a mean of six sites by 0.1. Most hardly moved, and a few by 1 eV or more. Those starts moved HSE06's vertical levels by 0.4 eV, and formation energies in both HSE06 and r²SCAN by 0.2, apart from two sites in Si₃N₄. Where we compared them, HSE06's gaps of such cells lay from about 1.5 eV under measured ones (SiO₂ and AlN) to about 1 over (Nb₂O₅), so whether a level near an edge is in a real film's gap isn't settled.", "check_against_measurements": "In HSE06, eleven vertical levels in amorphous oxides were 0.9 eV from measured absorption, photoemission and detrapping energies (root mean square), which misses our bar of 0.6, though an absorption also has the attraction that these leave out. The error in a change was 1.2 eV, against 2.1 for predicting none. HSE06's thermodynamic levels in two silicate glasses failed against redox potentials in melts: under 80% of pairs were in order, and changes were worse than predicting none. A melt compensates each charge and these cells don't, and the errors follow the defect's charge, by about 1 eV for each unit.", "definitions": "A level is the Fermi level at which two relaxed charges are equal in energy, whatever barrier lies between them. A vertical level keeps the atoms of its first charge, and has no attraction between electron and hole. Each method's edges are its own highest filled and lowest empty levels of the same cell with nothing added. They can be tail states, and they and the film's own traps can lie on the miscoordinated atoms that a fast quench leaves. U is the level at which a charge gains an electron less that at which it loses one. It is given only at sites where every carrier is on or beside the defect, and the spin on the Os changes in both steps with no bond between anions made or broken, so its mean needn't be the difference of the mean levels. A carrier counts as spread if under about half of it lies in a sphere of 15 atoms' volume. So small a cell can't hold a shallow, hydrogen-like state. A state with no unpaired electron is spin-restricted. Each method has its own state of each charge, which is the lowest that it found, except that one with a spread carrier has to be 0.7 eV lower to count, and one with a carrier trapped elsewhere 0.5 eV. Charges that weren't tried can be lower, as the film itself can trap further carriers. A bond is any contact within 0.45 Å of the covalent radii's sum that no third atom bridges at over 80°. Formation energies have the Fermi level at the method's own valence edge, and exchange atoms with hcp Os and hcp Mg. They leave out what the glass itself gained, where undoing the defect shows a gain. If the Os held all the change, its formal valence would be the charge plus 2.", "charges_tried": ["+3", "+2", "+1", "0", "−1"], "charges_left_out_as_too_large_for_the_cell": ["+4"], "sites": 6, "levels": [{"charges": "+3/+2", "above_valence_edge_in_hse06_ev": {"mean": 0.96, "standard_deviation": 0.32, "sites": 6}, "below_conduction_edge_in_hse06_ev": {"mean": 4.22, "standard_deviation": 0.37, "sites": 6}, "above_valence_edge_by_site_in_hse06_ev": [1.11, 0.85, 0.9, 1.33, 0.42, 1.15], "above_valence_edge_in_r2scan_ev": {"mean": 0.29, "standard_deviation": 0.33, "sites": 6}}, {"charges": "+2/+1", "above_valence_edge_in_hse06_ev": {"mean": 2.1, "standard_deviation": 0.42, "sites": 6}, "below_conduction_edge_in_hse06_ev": {"mean": 3.08, "standard_deviation": 0.46, "sites": 6}, "above_valence_edge_by_site_in_hse06_ev": [1.8, 2.36, 2.21, 2.74, 1.56, 1.92], "above_valence_edge_in_r2scan_ev": {"mean": 1.33, "standard_deviation": 0.45, "sites": 6}}, {"charges": "+1/0", "above_valence_edge_in_hse06_ev": {"mean": 3.3, "standard_deviation": 0.34, "sites": 6}, "below_conduction_edge_in_hse06_ev": {"mean": 1.88, "standard_deviation": 0.41, "sites": 6}, "above_valence_edge_by_site_in_hse06_ev": [3.02, 3.36, 3.14, 3.96, 3.12, 3.19], "above_valence_edge_in_r2scan_ev": {"mean": 2.45, "standard_deviation": 0.33, "sites": 6}}, {"charges": "0/−1", "above_valence_edge_in_hse06_ev": {"mean": 4.37, "standard_deviation": 0.46, "sites": 6}, "below_conduction_edge_in_hse06_ev": {"mean": 0.81, "standard_deviation": 0.47, "sites": 6}, "above_valence_edge_by_site_in_hse06_ev": [4.41, 4.37, 4.23, 5.19, 4.24, 3.78], "above_valence_edge_in_r2scan_ev": {"mean": 3.46, "standard_deviation": 0.44, "sites": 6}, "notes_on_hse06": ["At 1 of the 6 sites it lies above the conduction edge, so charge −1 is at best metastable."]}], "vertical_levels": [{"from_charge": "+3", "to_charge": "+2", "above_valence_edge_in_hse06_ev": {"mean": 2.05, "standard_deviation": 0.32, "sites": 6}, "below_conduction_edge_in_hse06_ev": {"mean": 3.12, "standard_deviation": 0.42, "sites": 6}, "above_valence_edge_by_site_in_hse06_ev": [1.94, 1.87, 2.2, 2.46, 1.57, 2.28]}, {"from_charge": "+2", "to_charge": "+3", "above_valence_edge_in_hse06_ev": {"mean": -0.35, "standard_deviation": 0.43, "sites": 6}, "below_conduction_edge_in_hse06_ev": {"mean": 5.53, "standard_deviation": 0.51, "sites": 6}, "above_valence_edge_by_site_in_hse06_ev": [-1.12, -0.08, -0.22, 0.04, -0.57, -0.16], "notes_on_hse06": ["At 5 of the 6 sites it lies within the valence band."]}, {"from_charge": "+2", "to_charge": "+1", "above_valence_edge_in_hse06_ev": {"mean": 3.44, "standard_deviation": 0.36, "sites": 6}, "below_conduction_edge_in_hse06_ev": {"mean": 1.74, "standard_deviation": 0.45, "sites": 6}, "above_valence_edge_by_site_in_hse06_ev": [2.86, 3.56, 3.53, 3.93, 3.24, 3.51]}, {"from_charge": "+1", "to_charge": "+2", "above_valence_edge_in_hse06_ev": {"mean": 0.78, "standard_deviation": 0.54, "sites": 6}, "below_conduction_edge_in_hse06_ev": {"mean": 4.4, "standard_deviation": 0.55, "sites": 6}, "above_valence_edge_by_site_in_hse06_ev": [0.51, 1.24, 0.7, 1.54, 0.05, 0.62]}, {"from_charge": "+1", "to_charge": "0", "above_valence_edge_in_hse06_ev": {"mean": 4.66, "standard_deviation": 0.46, "sites": 6}, "below_conduction_edge_in_hse06_ev": {"mean": 0.51, "standard_deviation": 0.49, "sites": 6}, "above_valence_edge_by_site_in_hse06_ev": [4.23, 5.15, 4.44, 5.32, 4.3, 4.55], "notes_on_hse06": ["At 1 of the 6 sites it lies within the conduction band."]}, {"from_charge": "0", "to_charge": "+1", "above_valence_edge_in_hse06_ev": {"mean": 1.8, "standard_deviation": 0.43, "sites": 6}, "below_conduction_edge_in_hse06_ev": {"mean": 3.38, "standard_deviation": 0.45, "sites": 6}, "above_valence_edge_by_site_in_hse06_ev": [1.83, 1.69, 1.83, 2.56, 1.66, 1.24]}, {"from_charge": "0", "to_charge": "−1", "above_valence_edge_in_hse06_ev": {"mean": 5.48, "standard_deviation": 0.28, "sites": 5}, "below_conduction_edge_in_hse06_ev": {"mean": -0.28, "standard_deviation": 0.26, "sites": 5}, "above_valence_edge_by_site_in_hse06_ev": [5.52, 5.46, 5.74, null, 5.66, 5.01], "notes_on_hse06": ["At 5 of the 6 sites it lies within the conduction band.", "At 1 of the 6 sites there is no value, as a carrier lay away from the defect, the orbital nearest the gap wasn't the defect's, the changed state wasn't found on it, or a calculation failed. The mean leaves such sites out."]}, {"from_charge": "−1", "to_charge": "0", "above_valence_edge_in_hse06_ev": {"mean": 2.81, "standard_deviation": 0.36, "sites": 6}, "below_conduction_edge_in_hse06_ev": {"mean": 2.37, "standard_deviation": 0.24, "sites": 6}, "above_valence_edge_by_site_in_hse06_ev": [3.25, 3.23, 2.85, 2.53, 2.48, 2.5]}], "u_by_charge_in_hse06_ev": {"+2": {"mean": 1.14, "standard_deviation": 0.34, "sites": 6}, "+1": {"mean": 1.2, "standard_deviation": 0.22, "sites": 6}, "0": {"mean": 1.07, "standard_deviation": 0.27, "sites": 6}}, "states_in_hse06": [{"charge": "+3", "sites_by_where_its_carriers_lie": {"on or beside the defect": 6}, "sites_where_it_is_the_lowest_of_the_charges_tried_somewhere_in_the_gap": 6, "sites_by_unpaired_electrons": {"3": 6}, "sites_by_element_with_most_spin": {"Os": 6}, "spin_on_the_added_Os_where_the_state_has_unpaired_electrons": {"mean": 2.04, "standard_deviation": 0.03, "sites": 6}, "bonds_of_the_added_Os": {"O": {"mean_number": 5.8, "mean_length_angstrom": 1.97}}, "formation_energy_in_r2scan_ev": {"mean": 3.74, "standard_deviation": 1.06, "sites": 6}}, {"charge": "+2", "sites_by_where_its_carriers_lie": {"on or beside the defect": 6}, "sites_where_it_is_the_lowest_of_the_charges_tried_somewhere_in_the_gap": 6, "sites_by_unpaired_electrons": {"2": 5, "4": 1}, "sites_by_element_with_most_spin": {"Os": 6}, "spin_on_the_added_Os_where_the_state_has_unpaired_electrons": {"mean": 1.69, "standard_deviation": 0.59, "sites": 6}, "bonds_of_the_added_Os": {"O": {"mean_number": 5.5, "mean_length_angstrom": 2.01}}, "formation_energy_in_r2scan_ev": {"mean": 4.03, "standard_deviation": 0.89, "sites": 6}}, {"charge": "+1", "sites_by_where_its_carriers_lie": {"on or beside the defect": 6}, "sites_where_it_is_the_lowest_of_the_charges_tried_somewhere_in_the_gap": 6, "sites_by_unpaired_electrons": {"3": 3, "1": 3}, "sites_by_element_with_most_spin": {"Os": 6}, "spin_on_the_added_Os_where_the_state_has_unpaired_electrons": {"mean": 1.54, "standard_deviation": 0.85, "sites": 6}, "bonds_of_the_added_Os": {"O": {"mean_number": 5.2, "mean_length_angstrom": 2.07}}, "formation_energy_in_r2scan_ev": {"mean": 5.36, "standard_deviation": 0.61, "sites": 6}}, {"charge": "0", "sites_by_where_its_carriers_lie": {"on or beside the defect": 6}, "sites_where_it_is_the_lowest_of_the_charges_tried_somewhere_in_the_gap": 6, "sites_by_unpaired_electrons": {"2": 4, "0": 2}, "sites_by_element_with_most_spin": {"Os": 4}, "spin_on_the_added_Os_where_the_state_has_unpaired_electrons": {"mean": 1.63, "standard_deviation": 0.04, "sites": 4}, "bonds_of_the_added_Os": {"O": {"mean_number": 4.5, "mean_length_angstrom": 2.08}, "Al": {"mean_number": 0.2, "mean_length_angstrom": 2.97}}, "formation_energy_in_r2scan_ev": {"mean": 7.81, "standard_deviation": 0.41, "sites": 6}}, {"charge": "−1", "sites_by_where_its_carriers_lie": {"on or beside the defect": 6}, "sites_where_it_is_the_lowest_of_the_charges_tried_somewhere_in_the_gap": 5, "sites_by_unpaired_electrons": {"1": 5, "3": 1}, "sites_by_element_with_most_spin": {"Os": 6}, "spin_on_the_added_Os_where_the_state_has_unpaired_electrons": {"mean": 1.07, "standard_deviation": 0.69, "sites": 6}, "bonds_of_the_added_Os": {"O": {"mean_number": 4.2, "mean_length_angstrom": 2.12}, "Al": {"mean_number": 0.8, "mean_length_angstrom": 2.64}, "Mg": {"mean_number": 0.3, "mean_length_angstrom": 3.08}}, "formation_energy_in_r2scan_ev": {"mean": 11.27, "standard_deviation": 0.48, "sites": 6}}], "film": {"cells": 6, "atoms_in_a_cell": {"Al": 30, "Mg": 15, "O": 60}, "atoms_of_all_its_cells_by_number_of_bonds_in_r2scan": {"Al": {"4": 115, "5": 57, "6": 8}, "Mg": {"4": 20, "5": 57, "6": 13}, "O": {"2": 4, "3": 202, "4": 148, "5": 6}}, "density_in_r2scan_rvv10_g_per_cm3": 3.08, "static_dielectric_constant_in_r2scan": 8.49, "electronic_dielectric_constant_in_r2scan": 2.8, "gap_in_hse06_ev": 5.17, "gap_in_r2scan_ev": 4.1, "cells_found_to_trap_one_hole_stably_with_nothing_added_in_hse06": "6 of 6", "level_of_that_hole_above_valence_edge_in_hse06_ev": {"mean": 0.69, "standard_deviation": 0.19, "sites": 6}, "cells_found_to_trap_one_electron_stably_with_nothing_added_in_hse06": "1 of 6"}, "run_times": ["a batch of r²SCAN relaxations in our DFT code, 144 runs (105 atoms): 10 to 614 s each on 16 vCPUs (AMD EPYC, Intel Xeon).", "a batch of r²SCAN single points in our DFT code, 6 runs (105 atoms): 8 to 11 s each on 16 vCPUs (AMD EPYC).", "a batch of HSE06 relaxations in our DFT code, 42 runs (105 atoms): 45 to 1,191 s each on 16 vCPUs (AMD EPYC, Intel Xeon).", "a batch of HSE06 single points in our DFT code, 12 runs (105 atoms): 19 to 1,547 s each on 16 vCPUs (AMD EPYC)."]}